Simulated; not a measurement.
{"formula": "Ca3Al2Si3O12", "space_group": "Ia-3d", "property": "the thermal expansion, the Grüneisen parameter, and the volume and bulk modulus when warm", "method": {"name": "quasi-harmonic phonons, starting from the crystal as relaxed in r²SCAN", "program": "The DFT code; the learned potential PET-OMAD; the learned potential PET-MAD; the learned potential PET-OMat", "settings": {"functional": "r2SCAN", "axes": false}, "run_in": "r²SCAN", "by_quantity": ["bulk modulus: r²SCAN, Reuss's bound at 300 K", "Grüneisen parameter, linear thermal expansion: r²SCAN, quasi-harmonic to first order, at 300 K", "heat capacity: r²SCAN, quasi-harmonic to first order, at constant pressure, with the electrons' part, if any, at 300 K", "mean linear thermal expansion: r²SCAN, quasi-harmonic to first order"], "in_general": "Phonons at a few wavevectors are calculated with the crystal pulled and pushed, after relaxing it in the chosen functional. Grüneisen's relation gives the expansion, at the volume of 0 K. Further anharmonicity and magnetic disorder are left out. For 50 simple crystals at 300 K, PBEsol and r²SCAN were typically 5–10% off measurement, and one time in ten a quarter off (Adachi, 2009; Corruccini and Gniewek, 1961; others). The DFT code gives the forces and stresses. Our own scripts take the compliance and the phonons by finite differences, and sum over the modes. Learned potentials, on structures that they relaxed, usually guide the choice of wavevectors and swelling.", "caveats": ["Learned potentials only chose its wavevectors and screened its stability.", "This first-order formula was chosen here over the full quasi-harmonic one because it matched measured expansions better, and this crystal may have been among those compared."]}, "caution": "Some of these results are doubtful; see the notes after them.", "values": {"mean_linear_thermal_expansion_at_300_K_by_r²SCAN_in_10⁻⁶/K": 6.7, "mean_linear_thermal_expansion_from_300_to_1000_K_by_r²SCAN_in_10⁻⁶/K": 8.4, "mean_Grüneisen_parameter_at_300_K_by_r²SCAN": 1.27, "thermal_pressure_coefficient_at_300_K_by_r²SCAN_in_MPa/K": 3.35, "Reuss_bulk_modulus_at_300_K_by_r²SCAN_in_GPa": "163.8 (and 170.9 at 0 K without vibrations)", "heat_capacity_at_constant_pressure_at_300_K_by_r²SCAN_in_J/(K·mol_of_atoms)": 16.7, "volume_at_300_K_with_vibrations_by_r²SCAN_in_Å³_per_atom": "10.51 (and 10.39 without them)", "mean_linear_thermal_expansion_at_300_K_in_the_full_quasi-harmonic_approximation_by_r²SCAN_in_10⁻⁶/K": 6.9, "share_of_the_positive_part_of_the_expansion_at_300_K_that_modes_with_a_negative_Grüneisen_parameter_cancel_by_r²SCAN_in_%": 0}, "structure": {"cell": {"a": 11.846}, "sites": [["Ca", "24c", 0.125, 0, 0.25], ["Al", "16a", 0, 0, 0], ["Si", "24d", 0.375, 0, 0.25], ["O", "96h", 0.0383, 0.0451, 0.6512]], "relaxed_in": "r²SCAN", "starting_structure": "a measured one from the Crystallography Open Database"}, "notes_on_the_results": {"notes": ["Thermal expansion, quasi-harmonic to first order, in the DFT code with r²SCAN. The phonons are frozen waves at one special wavevector, in a supercell of 160 atoms, with the crystal pulled and pushed by up to 0.8%. The wavevectors were chosen by the learned potentials PET-OMAD and PET-MAD, which give 7.7 and 7.3 × 10⁻⁶/K for the mean coefficient, on structures that the potentials relaxed and DFT didn't. In our tests on smaller cells such a set typically missed a denser one's mean coefficient by 1%, and one time in ten by 4%.", "At 300 K the mean linear coefficient is 6.7 × 10⁻⁶/K. The mean coefficient is 2.1 at 100 K, 5.1 at 200 K, 7.7 at 400 K, 8.2 at 500 K, 8.8 at 700 K, 9.1 at 1000 K and 9.2 at 1300 K, and averages 8.4 from 300 to 1000 K. The modes and the stiffness are kept as at 0 K, so a real crystal's coefficient usually rises further when hot.", "At 300 K the coefficient is the mean Grüneisen parameter, 1.27, times the heat capacity, 2.63 J/(K cm³), over three times the bulk modulus, 165.7 GPa by Reuss's bound, all at the volume that zero-point motion gives at 0 K. The first two multiply to the thermal pressure coefficient, by which the pressure rises at fixed volume: 3.35 MPa/K. The full quasi-harmonic approximation, which lets the crystal soften as it swells and here, as a simplification, takes each frequency as a straight line in the strain, gives 6.9 × 10⁻⁶/K, and in insulators tends to overshoot.", "The lowest third of the modes, at 237 cm⁻¹ on average and with 41% of their kinetic energy on O, have a Grüneisen parameter of 1.53, and add 3.6 × 10⁻⁶/K to the mean coefficient. For the middle third (424 cm⁻¹, 66% on O) those are 1.17 and 2.2, and for the highest (758 cm⁻¹, 72% on O) 0.86 and 0.9. In our test, a finer set of wavevectors typically moved such a parameter by under 0.1, but by up to 0.4, and a frequency by up to 6%. No mode at these wavevectors has a negative Grüneisen parameter.", "Zero-point motion changes the static crystal's volume by +0.86%, and warming to 300 K by a further +0.31%, which makes 10.51 Å³ per atom. That takes the bulk modulus from the static crystal's 170.9 GPa to 163.8. The heat capacity at 300 K is 16.6 J/(K·mol of atoms) at constant volume, and 16.7 at constant pressure.", "The calculated modes' frequencies follow, in cm⁻¹ at the volume of 0 K, with each one's Grüneisen parameter under an even pressure in brackets. At H: 6 × 130 (0.80), 2 × 137 (1.70), 4 × 140 (1.85), 6 × 181 (2.54), 4 × 182 (2.25), 4 × 206 (1.85), 6 × 216 (1.62), 2 × 224 (2.30), 6 × 232 (1.45), 6 × 249 (1.03), 2 × 278 (1.85), 2 × 278 (0.99), 6 × 278 (1.17), 4 × 283 (1.57), 6 × 287 (1.51), 6 × 305 (1.29), 6 × 322 (1.28), 2 × 331 (0.95), 4 × 340 (1.59), 6 × 344 (1.31), 6 × 367 (1.43), 6 × 383 (1.50), 4 × 394 (0.75), 6 × 399 (1.03), 2 × 412 (0.88), 6 × 417 (1.18), 4 × 422 (1.42), 6 × 438 (1.03), 2 × 442 (1.41), 6 × 448 (1.27), 6 × 453 (1.12), 6 × 494 (0.86), 4 × 496 (1.01), 2 × 499 (0.69), 6 × 528 (0.85), 6 × 537 (0.73), 4 × 577 (0.79), 6 × 582 (0.95), 2 × 584 (0.94), 6 × 601 (0.63), 6 × 632 (0.74), 4 × 812 (1.13), 6 × 827 (0.94), 6 × 844 (1.03), 4 × 847 (0.98), 6 × 852 (0.94), 6 × 869 (0.94), 2 × 879 (1.00), 6 × 909 (0.95), 2 × 956 (0.86), 6 × 985 (0.84).", "In DFT the crystal is stable at the wavevectors that were calculated, near the volume that zero-point motion gives it, and hasn't been tested elsewhere. It is stable throughout the zone in the learned potentials PET-OMAD, PET-MAD and PET-OMat, on structures that the potentials relaxed and DFT didn't. Left out are defects, melting and other changes of phase, and any anharmonicity beyond the modes' shift with strain."], "on_the_method": {"caveats": ["The wavevectors were chosen by the learned potentials PET-OMAD and PET-MAD, which give 7.7 and 7.3 × 10⁻⁶/K for the mean coefficient, on structures that the potentials relaxed and DFT didn't. In our tests on smaller cells such a set typically missed a denser one's mean coefficient by 1%, and one time in ten by 4%.", "For the middle third (424 cm⁻¹, 66% on O) those are 1.17 and 2.2, and for the highest (758 cm⁻¹, 72% on O) 0.86 and 0.9. In our test, a finer set of wavevectors typically moved such a parameter by under 0.1, but by up to 0.4, and a frequency by up to 6%."]}}, "run_times": {"this_calculation": ["The learned potential PET-OMAD, relaxation, and quasi-harmonic phonons in supercells (80-atom unit cell): 2.0 min on 16 vCPUs (Intel Xeon).", "The learned potential PET-MAD, relaxation, and quasi-harmonic phonons in supercells (80-atom unit cell): 3.5 min on 16 vCPUs (AMD EPYC).", "The learned potential PET-OMat, relaxation, and quasi-harmonic phonons in supercells (80-atom unit cell): 2.0 min on 16 vCPUs (Intel Xeon).", "r²SCAN single point, 24 runs: from 7 s (80 atoms, 3×3×3 k-mesh) to 3.9 min (160 atoms, 8 k-points) on 16 vCPUs, summing to 18 min.", "Together these used 6.7 vCPU-hours."]}}